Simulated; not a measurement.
{"formula": "Mn3CoP2", "space_group": "Pmc2_1", "property": "altermagnetism and spin splitting", "method": {"name": "r²SCAN", "program": "dft", "known_error": "Its classing of a given order agreed with a second analysis for all 137 antiferromagnets in our tests, so it is as sure as the calculated order and structure."}, "notes": ["These values belong to the calculated collinear order, which may well not be the real one, and another order would have others.", "The remaining notes are on the crystal's structure and ground state.", "r²SCAN puts the magnetic metals Cr, Fe and Co too low in energy beside many of their compounds, so one that has been made can seem unstable, most of all where that element is among its competing phases.", "r²SCAN can give a metal moments that are too large, or that the real one lacks, and can choose the wrong order.", "r²SCAN's large moments on Mn made several metals' volumes over 5% too large in our tests."], "caution": "The crystal's structure or ground state is in some doubt; see the notes after the results.", "values": {"is_altermagnet": false, "largest_spin_moment_within_a_sphere_μB": 3.48, "best_other_order_less_best_altermagnet_meV_per_magnetic_atom": -44}, "structure": {"cell": {"a": 3.566, "b": 6.653, "c": 5.965}, "sites": [["Mn", "2a", 0, 0.079, 0], ["Mn", "2a", 0, 0.3131, 0.3672], ["Mn", "2b", 0.5, 0.4225, 0.0433], ["Co", "2b", 0.5, 0.1826, 0.6715], ["P", "2a", 0, 0.374, 0.7374], ["P", "2b", 0.5, 0.1236, 0.3021]], "relaxed_in": "r²SCAN", "starting_structure": "a guess, made by putting other elements into another crystal's structure, and relaxing or resizing it with learned potentials"}, "ground_state": {"method": "r²SCAN", "program": "dft", "energy_above_hull_meV_per_atom": 17, "magnetic_order": "antiferromagnetic", "kind_of_order_is_decided_in_this_method": false}, "notes_on_the_results": {"notes": ["In the calculated order, spins are opposed in all of the Mn1–Mn3 pairs at 2.91 Å and in all of the Mn3–Mn3 pairs at 3.16 Å. An element's sites are numbered as they come in the structure. The real crystal's pattern can be another.", "It isn't an altermagnet, since a translation takes one spin's atoms to the other's, which makes the two spins' bands the same at every k-point. Of the orders that were searched, the best altermagnet lies 44 meV per magnetic atom higher. That compares the best order of each sort on the structure and k-points of the search's rougher runs, and so leaves out what each gains by relaxing.", "The remaining notes are on the crystal's structure and ground state.", "The magnetic order is undecided, since the runs disagree on how the lowest states rank.", "Against the structure on which the magnetic orders were first compared, the lowest one's relaxation strains the crystal by up to 3.5% and shifts atoms by up to 0.09 Å.", "The ground state's bands, in r²SCAN, touch or overlap only slightly, and that functional can close a real gap."]}}